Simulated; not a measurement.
{"formula": "La2Au4ZnGa3", "space_group": "P-4m2", "property": "electric field gradients and quadrupole couplings", "method": {"name": "r²SCAN", "program": "dft", "known_error": "These runs use's own PAW data, which differ from the ground state's."}, "notes": ["The gradients are for atoms at rest. Vzz is the tensor's principal value of largest size. A coupling is the size of eQVzz/h, for the isotope's tabulated quadrupole moment Q (Stone, IAEA, INDC(NDS)-0833, 2021). A site's number counts its element's sites in the structure's order.", "Spin–orbit coupling is left out, which can move the gradients at and beside Au. In our tests it moved some heavy elements' by next to nothing, and Bi's in Bi₂Se₃ by over half."], "caution": "Some of these results are doubtful; see the notes after them.", "values": {"sites": {"La": {"Vzz_1e21_V_per_m2": 4.67, "asymmetry": 0.03, "isotope": "139La", "quadrupole_coupling_size_MHz": 23.3, "highest_NQR_line_MHz": 4.98}, "Au1": {"Vzz_1e21_V_per_m2": -5.16, "asymmetry": 0.0, "Vzz_axis": "along c", "isotope": "197Au", "quadrupole_coupling_size_MHz": 68.3, "highest_NQR_line_MHz": 34.1}, "Au2": {"Vzz_1e21_V_per_m2": -5.8, "asymmetry": 0.0, "Vzz_axis": "along c", "isotope": "197Au", "quadrupole_coupling_size_MHz": 76.7, "highest_NQR_line_MHz": 38.4}, "Au3": {"Vzz_1e21_V_per_m2": -8.44, "asymmetry": 0.65, "Vzz_axis": "at right angles to c", "isotope": "197Au", "quadrupole_coupling_size_MHz": 112, "highest_NQR_line_MHz": 59.7}, "Zn": {"Vzz_1e21_V_per_m2": -0.28, "asymmetry": 0.0, "isotope": "67Zn", "quadrupole_coupling_size_MHz": 0.816, "highest_NQR_line_MHz": 0.245}, "Ga1": {"Vzz_1e21_V_per_m2": -1.74, "asymmetry": 0.0, "isotope": "69Ga", "quadrupole_coupling_size_MHz": 7.21, "highest_NQR_line_MHz": 3.6}, "Ga2": {"Vzz_1e21_V_per_m2": null}}}, "structure": {"cell": {"a": 4.467, "c": 10.413}, "sites": [["La", "2g", 0, 0.5, 0.2523], ["Au", "1a", 0, 0, 0], ["Au", "1b", 0.5, 0.5, 0], ["Au", "2g", 0, 0.5, 0.6279], ["Zn", "1c", 0.5, 0.5, 0.5], ["Ga", "1d", 0, 0, 0.5], ["Ga", "2g", 0, 0.5, 0.8694]], "relaxed_in": "r²SCAN", "starting_structure": "a calculated one from the Alexandria database"}, "ground_state": {"method": "r²SCAN", "program": "dft", "energy_above_hull_meV_per_atom": 0, "magnetic_order": "none"}, "notes_on_the_results": {"notes": ["In 10²¹ V/m², Vzz comes out as +0.26 (asymmetry 0.97) at Ga2. That isn't given as a value, since it changes much with the k-points.", "At Au1, a coarser mesh of k-points changes the gradient by 5%.", "At Au2, a coarser mesh of k-points changes the gradient by 7%.", "By Löwdin's projections in the DFT code, Au1's d orbitals hold 9.59 electrons, and dxy + dx²−y² − (dxz + dyz)/2 − dz² is +0.02, with z along the axis of Vzz; Au2's d orbitals hold 9.59 electrons, and dxy + dx²−y² − (dxz + dyz)/2 − dz² is +0.02, with z along the axis of Vzz; Au3's d orbitals hold 9.58 electrons, and dxy + dx²−y² − (dxz + dyz)/2 − dz² is +0.03, with z along the axis of Vzz. These counts move charge from anions to cations, so they compare only between sites with like neighbours, and to about 0.03 electron. A positive imbalance makes Vzz more positive, but uneven p orbitals, which aren't counted, often outweigh it.", "The gradient at Au1, Au2 and Au3 is less sure than the known error says. Those of linear gold(I) were 11 to 38% too small, and those of square-planar gold(III) up to 1.9 mm/s off, most of all where the measured one is near zero.", "At La, Zn and Ga1, a coarser mesh of k-points may change the gradient by up to a quarter, or by 0.04 × 10²¹ V/m² where it is small.", "Where the asymmetry is near 1, Vzz's sign and axis say little."]}, "run_times": {"this_property": ["r²SCAN single point with electric field gradients (10 atoms, 1,960 k-points): 70 s on 4 vCPUs (Intel Xeon).", "r²SCAN single point with electric field gradients on a coarser k-mesh as a check (10 atoms, 864 k-points): 56 s on 4 vCPUs (Intel Xeon).", "r²SCAN single point (10 atoms, 432 k-points): 50 s on 4 vCPUs (AMD EPYC).", "Together these used 12 vCPU-minutes."]}}